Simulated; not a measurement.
{"formula": "Pb2AuI7", "space_group": "P-1", "property": "Mössbauer parameters", "of": {"nucleus": "197Au"}, "method": {"name": "r²SCAN+rVV10", "program": "dft", "known_error": "Those of linear gold(I) were 11 to 38% too small, and those of square-planar gold(III) up to 1.9 mm/s off, most of all where the measured one is near zero."}, "notes": ["Spin–orbit coupling is left out, which can move the gradients at and beside Pb, Au and I. In our tests it moved some heavy elements' by next to nothing, and Bi's in Bi₂Se₃ by over half.", "The remaining notes are on the crystal's structure and ground state.", "With spin–orbit coupling a gap in r²SCAN+rVV10 is usually too narrow, so it needn't be nearer the real one than the gap without."], "caution": "The crystal's structure or ground state is in some doubt; see the notes after the results.", "values": {"sites": {"Au": {"isomer_shift_mm_per_s": null, "quadrupole_splitting_mm_per_s": 0.44, "Vzz_1e21_V_per_m2": 3.98, "asymmetry": 0.5, "Vzz_axis": "at 89° to its shortest bond (to I)"}}}, "structure": {"cell": {"a": 4.53, "b": 7.454, "c": 12.251, "alpha": 76.01, "beta": 84.22, "gamma": 73.19}, "sites": [["Pb", "2i", 0.3413, 0.2267, 0.6415], ["Au", "1a", 0, 0, 0], ["I", "1b", 0, 0, 0.5], ["I", "2i", 0.0197, 0.8997, 0.8045], ["I", "2i", 0.2367, 0.2904, 0.9049], ["I", "2i", 0.3007, 0.4634, 0.3629]], "relaxed_in": "r²SCAN+rVV10", "starting_structure": "a calculated one from the Open Quantum Materials Database"}, "ground_state": {"method": "r²SCAN+rVV10", "program": "dft", "energy_above_hull_meV_per_atom": 0, "magnetic_order": "none"}, "notes_on_the_results": {"notes": ["The parameters are for atoms at rest. Velocities are for the γ ray of 77.3 keV. The splitting has the sign of eQVzz, for the ground level's tabulated quadrupole moment Q of +547 mb (Stone, IAEA, INDC(NDS)-0833, 2021).", "At Au the isomer shift comes out as +0.50 mm/s.", "By Löwdin's projections in the DFT code, Au's d orbitals hold 9.52 electrons, and dxy + dx²−y² − (dxz + dyz)/2 − dz² is −0.39, with z along the axis of Vzz. These counts move charge from anions to cations, so they compare only between sites with like neighbours, and to about 0.03 electron. A positive imbalance makes Vzz more positive, but uneven p orbitals, which aren't counted, often outweigh it.", "The isomer shift is against a source in Pt, from the density at the nucleus by a straight line that is fitted to the measured shifts of 12 sites. It misses those by nearly a fifth of their range, so the shift isn't given as a value.", "The remaining notes are on the crystal's structure and ground state.", "In our tests on compounds of Rh, Ir, Pd, Pt or Au with oxygen or a halogen, so narrow a gap in r²SCAN+rVV10 was typically 45 to 65% narrower than HSE06's, which may itself be too wide."]}, "run_times": {"this_property": ["r²SCAN+rVV10 single point with electric field gradients (10 atoms, 120 k-points): 37 s on 4 vCPUs (Intel Xeon).", "r²SCAN+rVV10 single point (10 atoms, 120 k-points): 21 s on 16 vCPUs (AMD EPYC).", "Together these used 8.1 vCPU-minutes."]}}